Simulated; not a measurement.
{"formula": "Cu2MoO4", "space_group": "Fddd", "property": "Raman spectrum", "method": {"name": "harmonic modes at Γ, from force constants, Born charges and Raman tensors by perturbation theory in r²SCAN, with Placzek's formula for a powder's areas at 532 nm and 300 K, off resonance", "program": "The DFT code, with our own scripts for the modes, their symmetries and their areas", "known_error": "In our tests on 40 insulators, half of 110 measured Raman lines were met within 1.4%, and nine in ten within 7%; the line of largest area was the one that is measured strongest in 8 of 10 crystals (whose spectra we took from memory), and no efficiency was set against a measured one."}, "notes": ["Strongest means of largest area. Widths aren't calculated, and a narrow line may stand taller.", "Only a few kinds of bond are examined in naming a mode's motion, so it may also stretch others.", "Wavevectors q are in the reciprocal axes of the conventional cell.", "The remaining notes are on the crystal's structure and ground state.", "r²SCAN binds monovalent Cu in oxides too weakly against divalent Cu and the metal, by about 0.1 eV for each Cu atom in our test against measurement. So it makes Cu₂O unstable against CuO and Cu, though the real one is stable.", "r²SCAN puts Cu's and Ag's filled d levels too high, so such a compound's gap is typically 0.8 to 1.5 eV too narrow, and can close."], "caution": "Some of these results are doubtful; see the notes after them.", "structure": {"origin_choice": 2, "cell": {"a": 8.917, "b": 9.26, "c": 9.949}, "sites": [["Cu", "16g", 0.125, 0.125, 0.4927], ["Mo", "8a", 0.125, 0.125, 0.125], ["O", "32h", -0.0133, 0.267, 0.4833]], "relaxed_in": "r²SCAN", "starting_structure": "a calculated one from the Open Quantum Materials Database"}, "values": {"lines_allowed_by_symmetry": 21, "strongest_line_cm-1": 925, "strongest_line_percent_of_area": 63, "strongest_line_efficiency_1e-9_per_cm_per_sr": 7400, "total_efficiency_1e-9_per_cm_per_sr": 12000, "lines": [{"frequency_cm-1": 17, "symmetry": "B2g", "area_percent_of_strongest": null, "kinetic_energy_and_motion": "Cu 70%, Mo 18%"}, {"frequency_cm-1": 22, "symmetry": "B3g", "area_percent_of_strongest": null, "kinetic_energy_and_motion": "Cu 78%"}, {"frequency_cm-1": 32, "symmetry": "B1g", "area_percent_of_strongest": null, "kinetic_energy_and_motion": "O 99%"}, {"frequency_cm-1": 33, "symmetry": "B2g", "area_percent_of_strongest": null, "kinetic_energy_and_motion": "Cu 56%, O 40%"}, {"frequency_cm-1": 39, "symmetry": "B3g", "area_percent_of_strongest": null, "kinetic_energy_and_motion": "Cu 50%, O 38%"}, {"frequency_cm-1": 61, "symmetry": "B1g", "area_percent_of_strongest": "<1", "kinetic_energy_and_motion": "Cu 72%, Mo 16%"}, {"frequency_cm-1": 114, "symmetry": "B2g", "area_percent_of_strongest": "<1", "kinetic_energy_and_motion": "O 51%, Mo 33%, Cu 17%"}, {"frequency_cm-1": 115, "symmetry": "B3g", "area_percent_of_strongest": "<1", "kinetic_energy_and_motion": "O 54%, Mo 31%, Cu 15%"}, {"frequency_cm-1": 124, "symmetry": "Ag", "area_percent_of_strongest": 6, "kinetic_energy_and_motion": "Cu 100%"}, {"frequency_cm-1": 126, "symmetry": "B1g", "area_percent_of_strongest": 2, "kinetic_energy_and_motion": "Mo 44%, Cu 28%, O 28%"}, {"frequency_cm-1": 229, "symmetry": "Ag", "area_percent_of_strongest": 3, "kinetic_energy_and_motion": "O 100%"}, {"frequency_cm-1": 300, "symmetry": "B2g", "area_percent_of_strongest": "<1", "kinetic_energy_and_motion": "O 88%"}, {"frequency_cm-1": 302, "symmetry": "B3g", "area_percent_of_strongest": "<1", "kinetic_energy_and_motion": "O 90%"}, {"frequency_cm-1": 346, "symmetry": "Ag", "area_percent_of_strongest": 11, "kinetic_energy_and_motion": "O 100%"}, {"frequency_cm-1": 416, "symmetry": "B2g", "area_percent_of_strongest": 3, "kinetic_energy_and_motion": "Cu 54%, O 25%, Mo 22%"}, {"frequency_cm-1": 416, "symmetry": "B3g", "area_percent_of_strongest": 3, "kinetic_energy_and_motion": "Cu 53%, O 25%, Mo 22%"}, {"frequency_cm-1": 435, "symmetry": "B1g", "area_percent_of_strongest": 4, "kinetic_energy_and_motion": "O 76%, Mo 24%"}, {"frequency_cm-1": 866, "symmetry": "B1g", "area_percent_of_strongest": 15, "kinetic_energy_and_motion": "O 85%, Mo 15%; stretches Mo–O"}, {"frequency_cm-1": 874, "symmetry": "B3g", "area_percent_of_strongest": 5, "kinetic_energy_and_motion": "O 84%; stretches Mo–O and Cu–O"}, {"frequency_cm-1": 877, "symmetry": "B2g", "area_percent_of_strongest": 5, "kinetic_energy_and_motion": "O 84%; stretches Mo–O and Cu–O"}, {"frequency_cm-1": 925, "symmetry": "Ag", "area_percent_of_strongest": 100, "kinetic_energy_and_motion": "O 100%; stretches Mo–O and Cu–O"}], "optical_modes_by_where_symmetry_allows_them": {"Raman": "4Ag + 5B1g + 6B2g + 6B3g", "infrared": "4B1u + 5B2u + 5B3u", "neither Raman nor infrared": "4Au"}, "mean_electronic_permittivity": 5.67}, "ground_state": {"method": "r²SCAN", "program": "dft", "energy_above_hull_meV_per_atom": 52, "magnetic_order": "none"}, "notes_on_the_results": {"notes": ["Its lines under 50 cm⁻¹ aren't counted among the strongest, in the shares or in the efficiencies. They lie close to the laser's own line, and their areas go nearly as the inverse square of an unsure frequency. As calculated, and in percent of the strongest line above 50 cm⁻¹, those areas are 27 at 17, 23 at 22, under 1 at 32, 9 at 33 and 4 at 39 cm⁻¹.", "In the vibration at 925 cm⁻¹, with the largest move of an atom taken as 0.1 Å, the first-order changes of length include +0.10 Å for Mo–O (1.78 Å long) and −0.09 Å for Cu–O (1.81 Å long).", "With a least direct gap of only 1.61 eV in r²SCAN, the Raman strengths are rough, and in our test a gap of 1.2 eV gave ZnO the wrong strongest line. They grow fast as a gap narrows, so any error in the gap shows in them, and a laser of 2.33 eV that is near the real gap, or above it, gives other strengths, by resonance.", "The lowest frequency is too near zero to tell whether the crystal would distort, since for such a vibration a real one under 20 cm⁻¹ can't be told from an imaginary one.", "Its harmonic spectrum, by frozen waves, has a mode of 21i cm⁻¹ at the zone-boundary point q = (0, 0, 1), so the crystal may distort at 0 K, and all of this is for the undistorted structure.", "The remaining notes are on the crystal's structure and ground state.", "The crystal's relaxation moved far from the starting structure."]}, "run_times": {"this_property": ["r²SCAN DFPT Γ-point phonons, permittivity and Born charges with their ground state (14 atoms, 75 k-points, further k-points of its own for the field's response): 2.5 min on 4 vCPUs (Intel Xeon 6975P-C).", "r²SCAN DFPT Raman tensors and χ⁽²⁾ with their ground state (14 atoms, 4×4×4 k-mesh, further k-points of its own for the field's response): 93 s on 16 vCPUs (AMD EPYC).", "Together these used 35 vCPU-minutes."]}}